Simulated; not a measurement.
{"formula": "Sr5V2N6", "space_group": "C2/c", "property": "spin–orbit splittings at the band edges", "method": {"name": "r²SCAN with spin–orbit coupling", "program": "dft", "known_error": "In our tests on 11 semiconductors with no atom heavier than tellurium, r²SCAN's split-off energies were typically 5% under the measured ones (in Carrier and Wei, arXiv:cond-mat/0403409), while its gaps are usually too narrow, and its spin splittings have had only one test against measurement (Sakano et al., arXiv:1205.3005)."}, "notes": ["The bands, and so the gap, were made self-consistent with spin–orbit coupling, with no atom moved.", "The crystal has an inversion, which with time reversal keeps every level twofold, so no band's spins are split.", "Coordinates of k are in the reciprocal axes of the conventional cell."], "caution": "The crystal's structure or ground state is in some doubt; see the notes after the results.", "structure": {"cell": {"a": 10.336, "b": 6.545, "c": 13.633, "beta": 101.55}, "sites": [["Sr", "4e", 0, 0.1175, 0.25], ["Sr", "8f", 0.069, 0.2404, 0.9977], ["Sr", "8f", 0.1575, 0.4137, 0.7172], ["V", "8f", 0.2245, 0.3632, 0.4263], ["N", "8f", 0.0605, 0.4476, 0.3719], ["N", "8f", 0.1504, 0.0498, 0.642], ["N", "8f", 0.2267, 0.0647, 0.4346]], "relaxed_in": "r²SCAN", "starting_structure": "a calculated one from the Alexandria database"}, "values": {"r²SCAN_gap_without_the_coupling_eV": 0.48, "r²SCAN_gap_with_the_coupling_eV": 0.48, "valence_top_at": "near k = (0.6, 0.01, 0.28)", "conduction_bottom_at": "near k = (0, 0.18, 0.01)", "valence_spin_splitting_meV": 0, "valence_spin_splitting_coefficient_α_eV_Å": 0, "conduction_spin_splitting_meV": 0, "conduction_spin_splitting_coefficient_α_eV_Å": 0}, "ground_state": {"method": "r²SCAN", "program": "dft", "energy_above_hull_meV_per_atom": 66, "magnetic_order": "none"}, "notes_on_the_results": {"notes": ["Without the coupling, neither edge is a threefold level that lies clear of the other bands, so no split-off energy is given.", "The remaining notes are on the crystal's structure and ground state.", "In r²SCAN, a gap as narrow as this crystal's is often half the real one, or less."]}, "run_times": {"this_property": ["r²SCAN+SOC single point with band energies (26 atoms, 36 k-points, with a search for the band edges over many further k-points): 37 s on 16 vCPUs (AMD EPYC)."]}}